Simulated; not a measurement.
{"formula": "C8H19N2O2PS2", "space_group": "P-1", "property": "effective masses", "method": {"name": "r²SCAN+rVV10 without spin–orbit coupling or phonons, as the bare bands' conductivity masses, averaged over each edge's carriers at 300 K", "program": "The DFT code and BoltzTraP2 26.3.1"}, "notes": ["A carrier's mass is the harmonic mean over directions.", "The distance to the next band is the least at one k-point, among the states within 0.1 eV of the edge.", "A density-of-states mass gives the effective density of states at 300 K, and can lie under the conductivity mass where a band isn't parabolic.", "Values are capped at 50 mₑ. A heavier mass is only rough, and the interpolation's noise can make it far too light.", "Coordinates of k are in the reciprocal axes of the conventional cell.", "The remaining notes are on the crystal's structure and ground state.", "In a crystal of molecules, the gap in r²SCAN+rVV10 was typically 35 to 45% narrower than by G₀W₀ in our tests."], "structure": {"cell": {"a": 7.188, "b": 9.75, "c": 9.916, "alpha": 80.1, "beta": 77.78, "gamma": 70.95}, "sites": [["C", "2i", 0.0487, 0.4774, 0.1944], ["C", "2i", 0.142, -0.0031, 0.3304], ["C", "2i", 0.1363, 0.8469, 0.3158], ["C", "2i", 0.1539, 0.45, 0.7265], ["C", "2i", 0.2066, 0.5384, 0.5918], ["C", "2i", 0.3406, 0.7366, 0.2953], ["C", "2i", 0.3875, 0.6891, 0.9118], ["C", "2i", 0.3874, 0.8955, 0.7311], ["H", "2i", -0.0064, 0.0766, 0.3373], ["H", "2i", 0.0394, 0.8092, 0.405], ["H", "2i", 0.0514, 0.3715, 0.1703], ["H", "2i", 0.0816, 0.5425, 0.0964], ["H", "2i", 0.0874, 0.5681, 0.5299], ["H", "2i", 0.1646, 0.4579, 0.2571], ["H", "2i", 0.2011, -0.0082, 0.4247], ["H", "2i", 0.2263, 0.6384, 0.6137], ["H", "2i", 0.2403, 0.0339, 0.2425], ["H", "2i", 0.2687, 0.4244, 0.7916], ["H", "2i", 0.2532, 0.9136, 0.9317], ["H", "2i", 0.2993, 0.6769, 1.0142], ["H", "2i", 0.3317, 0.6286, 0.2874], ["H", "2i", 0.345, 0.4777, 0.5312], ["H", "2i", 0.3809, 0.0812, 0.599], ["H", "2i", 0.36, 0.6247, 0.8427], ["H", "2i", 0.414, 0.7293, 0.3832], ["H", "2i", 0.4306, 0.7721, 0.2007], ["H", "2i", 0.4538, 0.35, 0.0804], ["P", "2i", 0.1589, 0.17, 0.7961], ["O", "2i", 0.0509, 0.8552, 0.1899], ["O", "2i", 0.159, 0.3091, 0.688], ["N", "2i", 0.3217, 0.0439, 0.6971], ["N", "2i", 0.3274, 0.8425, 0.8602], ["S", "2i", 0.2187, 0.1658, 0.9771], ["S", "2i", 0.4631, 0.2128, 0.3894]], "relaxed_in": "r²SCAN+rVV10", "starting_structure": "a measured one from the Crystallography Open Database"}, "values": {"electron_mass_mₑ": 9.1, "electron_masses_by_direction_mₑ": {"at 5° from [10−1]": 5.1, "at 5° from the normal to the ac plane": 12, "at 15° from [101]": 21}, "electron_density_of_states_mass_mₑ": 8.4, "effective_density_of_conduction_states_at_300_K_per_cm3": 6.1e+20, "conduction_bottom_at": "near k = (0.32, 0.16, 0.33)", "distance_to_the_next_conduction_band_eV": 0.08, "hole_mass_mₑ": "over 50", "hole_masses_by_direction_mₑ": {"at 16° from [10−1]": "over 50", "at 24° from [01−1]": "over 50", "at 16° from [111]": "over 50"}, "hole_density_of_states_mass_mₑ": 17, "effective_density_of_valence_states_at_300_K_per_cm3": 1.7e+21, "valence_top_at": "zone-boundary point k = (0.5, 0.5, 0)", "distance_to_the_next_valence_band_eV": 0.07}, "ground_state": {"method": "r²SCAN+rVV10", "program": "dft", "energy_above_hull_meV_per_atom": 116, "magnetic_order": "none"}, "notes_on_the_results": {"notes": ["Holes, whose edge lies at the zone-boundary point k = (0.5, 0.5, 0): 58 mₑ at 16° from [10−1], 96 at 24° from [01−1] and 2100 at 16° from [111], with a harmonic mean of 110. Their density-of-states mass, with all bands and valleys, is 16.9 mₑ. At the edge's own wavevector, the next band lies 0.16 eV lower. Among the states within 0.1 eV of the edge, that vertical distance falls to about 0.07 eV.", "The remaining notes are on the crystal's structure and ground state.", "Its volume ends 6% smaller than in the measured structure from which it began. The calculation leaves out thermal and zero-point expansion."], "on_the_method": {"known_error": "We have no test on crystals of molecules or on bands as narrow as its electrons' and holes', whose masses depend strongly on the functional, and whose real carriers often hop as small polarons."}}, "run_times": {"this_property": ["r²SCAN+rVV10 single point with band energies, 5 runs (68 atoms, 18 k-points): from 20 s (bands at 1 k-point) to 52 s (bands at 320 k-points) on 16 vCPUs, summing to 2.8 min.", "BoltzTraP2, band interpolation and Boltzmann transport (68 atoms, 6 bands, 315 irreducible k-points): 3 s on 4 vCPUs (AMD EPYC).", "Together these used 45 vCPU-minutes."]}}